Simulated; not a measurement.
{"formula": "Ti2N", "space_group": "P-3m1", "property": "relaxed structure and formation energy", "method": {"name": "r²SCAN", "program": "dft", "known_error": "On compounds other than oxides and halides in our tests, it missed measured formation enthalpies by 0.06 eV per atom and volumes by 1.6% on average. Its competing phases and elements may have used one too. Put on one zero, their energies agreed within 0.13 meV per atom in nine of ten, but about one magnetic run in fifty ended in another state."}, "notes": ["A learned potential took the relaxation's first steps, and DFT finished it. No distortion of lower symmetry was looked for, except any that an order of spins or orbitals brings, so the crystal may be unstable against one.", "The hull is built from a list of measured and predicted phases of these elements, in the same method. Most of those were relaxed by a learned potential and then loosely by DFT, which in a few left the potential's cell as it was.", "In our tests the cohesive energies of 22 transition metals missed by 0.4 eV per atom on average, and a compound carries its elements' errors in proportion.", "The states at the Fermi level are averaged over about 0.1 eV.", "The formation energy is relative to ω-Ti (lower in r²SCAN than its usual form) and N₂ molecules."], "caution": "Some of these results are doubtful; see the notes after them.", "structure": {"cell": {"a": 2.989, "c": 4.78}, "sites": [["Ti", "2d", "1/3", "2/3", 0.2461], ["N", "1a", 0, 0, 0]], "relaxed_in": "r²SCAN", "before_relaxation": {"source": "a calculated one from the Alexandria database", "space_group": "P-3m1", "cell": {"a": 3.003, "c": 4.797}, "sites": [["Ti", "2d", "1/3", "2/3", 0.2456], ["N", "1a", 0, 0, 0]]}}, "values": {"formation_energy_eV_per_atom": -1.427, "energy_above_hull_meV_per_atom": 31, "cohesive_energy_eV_per_atom": 6.15, "band_gap_eV": 0.0, "states_at_fermi_level_per_eV_per_atom": 0.75, "unenhanced_sommerfeld_coefficient_mJ_per_K2_per_mol_of_atoms": 1.78, "density_g_per_cm3": 4.93, "volume_Å3_per_atom": 12.33, "magnetic_order": "ferromagnetic", "kind_of_order_is_decided_in_this_method": false, "net_moment_μB_per_formula_unit": 0.45, "dimensions_of_bonding": 3, "is_polar": false, "nearest_neighbours_Å": {"Ti–N": 2.09}, "neighbours": {"Ti": "3 N at 2.09 Å and 12 Ti (3 at 2.92, 3 at 2.98 and 6 at 2.99 Å)", "N": "6 Ti at 2.09 Å [NTi₆ octahedron]"}, "lowest_mixture_of_other_formulas": [{"formula": "Ti5N2", "space_group": "C2/c", "share_of_atoms": 0.583, "formation_energy_eV_per_atom": -1.22, "structure_is_from": "Alexandria"}, {"formula": "Ti3N2", "space_group": "R-3m", "share_of_atoms": 0.417, "formation_energy_eV_per_atom": -1.665, "structure_is_by_analogy": true}], "energy_above_that_mixture_meV_per_atom": -22}, "measured": ["Measured on Ti2N (P42/mnm): density 4.913 g/cm³ (X-ray density).", "Measured on Ti2N (P42/mnm): density 4.91 g/cm³ (X-ray density).", "Measured on Ti2N (P42/mnm): formation enthalpy -397.4 kJ/mol (handbook value quoted as experimental).", "Measured on Ti2N (P42/mnm): formation enthalpy -397.4 kJ/mol, or -1.373 eV/atom (handbook value quoted as experimental).", "Measured on Ti2N (I41/amd): volume 12.58 Å³/atom (diffraction)."], "notes_on_the_results": {"notes": ["Through its 3 N, Ti shares edges with 3 Ti, and corners with 9 Ti (Ti–N–Ti 91 to 180°).", "The crystal lies 31 meV per atom above another structure of this formula, a measured one (COD 1100031) in space group P4_2/mnm. That structure has a formation energy of −1.458 eV per atom and 12.3 Å³ per atom, and is listed with 6 atoms in its primitive cell. On its own mesh of k-points, that structure's gap is zero in r²SCAN.", "The magnetic order is undecided, since the lowest states are too close to rank with confidence. DFT often gives a metal weak moments that the real one lacks, so this one's may not be real."]}, "run_times": {"relaxation_and_ground_state": ["The learned potential PET-MAD, first guess at the structure, which DFT may not use (3 atoms): 15 s on 4 vCPUs (Intel Xeon).", "r²SCAN single point, 8 runs: from 6 s (3 atoms, 320 k-points, spin-polarised) to 10 s (3 atoms, 1,352 k-points, spin-polarised, light settings) on 4 vCPUs (AMD EPYC), summing to 65 s.", "r²SCAN single point, 2 runs (6 atoms, 768 k-points, spin-polarised, light settings): 9 to 10 s each on 16 vCPUs (AMD EPYC).", "r²SCAN relaxation (3 atoms, 1,176 k-points, spin-polarised, 6 steps): 16 s on 4 vCPUs (AMD EPYC).", "r²SCAN relaxation, 2 runs (3 atoms, 6,776 k-points): 10 s (7 steps) and 19 s (spin-polarised, 4 steps) on 16 vCPUs (AMD EPYC).", "r²SCAN single point with band energies (3 atoms, 6,776 k-points, bands at 666 k-points, spin-polarised): 12 s on 16 vCPUs (AMD EPYC).", "Together these used 22 vCPU-minutes."]}}